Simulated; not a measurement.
{"formula": "Mg2Ag4Zn3", "space_group": "C2/m", "property": "plasma frequency and Fermi velocity", "method": {"name": "r²SCAN", "program": "The DFT code and BoltzTraP2 26.3.1", "known_error": "In our tests on 28 metals, its plasma frequencies missed the measured ones by 13% in the median and were mostly too high, most of all in the magnets Fe and FeSn, at 1.7 and 2.6 times the measured."}, "notes": ["BoltzTraP2 interpolated the bands from 8083 irreducible k-points. The sums over the Fermi surface are at 300 K, without spin–orbit coupling. The plasma frequency is Drude's, unscreened. All electrons are taken to have one mean free path λ, which isn't calculated. Correlations that make electrons heavier are left out."], "caution": "The crystal's structure or ground state is in some doubt; see the notes after the results.", "structure": {"cell": {"a": 7.989, "b": 4.485, "c": 8.333, "beta": 87.69}, "sites": [["Mg", "4i", 0.3594, 0, 0.7716], ["Ag", "4i", -0.0366, 0, 0.3341], ["Ag", "4i", 0.3189, 0, 0.1062], ["Zn", "2a", 0, 0, 0], ["Zn", "4i", 0.296, 0, 0.4292]], "relaxed_in": "r²SCAN", "starting_structure": "a calculated one from the Alexandria database"}, "values": {"plasma_frequency_eV": 7.75, "rms_fermi_velocity_1e5_m_per_s": 12.5, "resistivity_times_mean_free_path_1e-16_ohm_m2": 10.5, "lowest_plasma_frequency_eV": 6.89, "highest_plasma_frequency_eV": 8.2, "resistivity_times_mean_free_path_along_best_axis_1e-16_ohm_m2": 9.57, "resistivity_times_mean_free_path_along_worst_axis_1e-16_ohm_m2": 12.8}, "ground_state": {"method": "r²SCAN", "program": "dft", "energy_above_hull_meV_per_atom": 26, "magnetic_order": "none"}, "notes_on_the_results": {"notes": ["The plasma frequency is 8.20 eV at 16° from [10−1], 8.08 along b and 6.89 at 14° from [101], with a root mean square of 7.75. On their own k-mesh, these sums have 0.25 states per eV and atom at the Fermi level.", "The resistivity times λ is 9.57 × 10⁻¹⁶ Ω m² at 15° from [10−1], 9.68 along b and 12.8 at 12° from [101], with a harmonic mean of 10.5.", "The remaining notes are on the crystal's structure and ground state.", "The crystal's relaxation moved far from the starting structure."]}, "run_times": {"this_property": ["r²SCAN single point with band energies, 19 runs (9 atoms, 324 k-points): from 13 s (bands at 148 k-points) to 30 s (bands at 1,010 k-points) on 16 vCPUs, summing to 6.9 min.", "BoltzTraP2, band interpolation and Boltzmann transport, 4 runs (9 atoms, 6 bands): from 10 s (390 irreducible k-points) to 49 s (2,717 irreducible k-points) on 4 vCPUs (AMD EPYC), summing to 86 s.", "BoltzTraP2, band interpolation and Boltzmann transport (9 atoms, 6 bands, 8,083 irreducible k-points): 3.0 min on 32 vCPUs (AMD EPYC).", "Together these used 3.5 vCPU-hours."]}}